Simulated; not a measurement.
{"property": "capture of carriers at a defect's level", "host": "β-Si₃N₄", "formula": "Si3N4", "space_group": "P6_3/m", "defect": "Sb on a site of N", "symbol": "Sb_N", "level": "(+2/+1)", "lies_on": "site 2 of N's 2 kinds (3 Si at a mean 1.74 Å in the crystal)", "series": ["Capture at the levels of Sb_N in β-Si₃N₄", "Capture at the (+2/+1) level of Sb_N in β-Si₃N₄, alone and with a neighbouring defect", "Capture at the (+2/+1) level of defects on a site of N in β-Si₃N₄", "Capture at the (+2/+1) level of Sb on an anion's site, in several hosts"], "method": "Every value is calculated by DFT, and not measured, in our plane-wave PAW DFT code. Each is under its method's name: the screened hybrid HSE06; DD-r²SCAN, which is r²SCAN with a share of 1/ε∞ = 0.248 of unscreened exact exchange; the middle-range hybrid HISS; or plain r²SCAN, whose gap is too narrow. The cell has 168 sites, on r²SCAN's lattice, with one mean-value k-point and smooth cutoffs centred on 480 eV (HSE06 and HISS) and 510 eV (DD-r²SCAN and r²SCAN). Each charge's start came from a search of many sites, shapes and spins in r²SCAN and HSE06. HSE06 relaxed those starts. To find two states that a downhill path joins, one charge's structure is then given the other charge and relaxed. Each method relaxed both states at those spins, and followed each along the line through the minima, with closed shells kept unpolarised. Lower electronic states were searched for at both minima's structures, and not at the other points. The points take a looser SCF tolerance than the default, which moved a test's energy by under 0.2 meV. Where the carrier leaves its orbital on the defect, the difference of the two curves is extended as a straight line. Levels have Kumagai and Oba's correction (Phys. Rev. B 89, 195205), and count from that method's own band edges. The ions beyond the cell are added, as a second vibration that a point charge displaces, to the relaxation energies, Huang–Rhys factors, light, barriers and cross-sections. Cross-sections follow Alkauskas, Yan and Van de Walle (Phys. Rev. B 90, 075202), on each method's anharmonic curves. All take HSE06's electron–phonon coupling with the bands within 26 meV of the edge, uncorrected for the cell's charge, and a point charge's Sommerfeld factor at HSE06's harmonic mean mass. That analysis is by our own code. There is no spin–orbit coupling, dispersion term, vibrational entropy or narrowing of the gap by vibrations.", "lab_check": {"result": "This kind missed most of the marks that were set before it was compared with measurements. Only its levels passed. The figures are HSE06's, mostly for Si, Ge and GaN, and no gate oxide or silicon nitride was checked.", "levels": "Passed in HSE06 and DD-r²SCAN, and missed in the other two. 55 of 57 were found, and missed by 0.13 eV on average (10% of the gap), and by up to 0.67. DD-r²SCAN's missed by 0.13, HISS's by 0.18 and r²SCAN's by 0.28. Differences within a host missed by 0.14 eV, which is 90% of their mean size, though those over 0.2 eV had the right sign in 93% of pairs. The only three in oxides (Ga₂O₃ and ZnO) were all about 0.4 eV too shallow (34 to 71% of their depth). HSE06's gaps of GaN and AlN are 8% too narrow, and the other hybrids' 5 to 16% too wide. Oxides' gaps may be further off.", "relaxation_energies": "Missed. 20 were too large by 0.17 eV on average (53% of the measured mean), as an offset and not a factor, and the other hybrids' were larger still. In GaN about 0.07 eV of that comes from how the measured ones are defined. Changes within a host were good to 28%, and those over 0.1 eV had the right sign in 96% of pairs. Ten phonon energies were 37% too low, largely as they leave out the ions beyond the cell.", "light": "Missed. All 16 energies were too low, by 0.45 eV on average (17%; DD-r²SCAN's missed by 12% and HISS's by 11%) and by up to 1.3 in ZnO, though changes over 0.2 eV within a host all had the right sign. Ten widths in GaN were within 11% on average, but their order was unreliable.", "cross_sections": "Missed badly. 30 of 44 got a value. The 16 that release under three times their relaxation energy were off by a median factor of 10, and by up to 10⁵. The other 14 were off by a median factor of about 6,000, and by up to 10¹⁰ or more, nearly all too low, as were all 7 at attractive centres.", "barriers": "Missed. The cross-sections' own had a value for only 11, which missed by 0.02 eV on average, or as much as their size. Of the 16 classical barriers on the curves, 8 were under 0.1 eV, and the rest were 0.12 to 2.3 eV. So a high barrier or a small cross-section here doesn't show that the real capture is slow."}, "known_error": "A random sample, of 69 levels of 25 defects, was repeated in HSE06 in a cell about twice as large, at one k-point. In gaps over 2 eV the levels moved by 0.3% of the gap on average, the relaxation energies by 1.5% of their mean and the barriers by 5% of theirs. In narrower gaps those were 1.3%, 7% and 27%, the last mostly in a few cases. Cross-sections typically moved under twofold, but at worst by over 10⁵ (in Ge). By the later, fuller set of those repeats, about one in nine distances between the minima, and one in seven Huang–Rhys factors, moved by 10% or more. Searching 26 crossings in all coordinates changed their barriers by about 20% of their mean, and lowered 5 by over 0.1 eV. In a small cell, VASP's HSE06 repeated 172 sums of the two relaxation energies to 0.3% of their mean in the wider gaps, and to 0.5% in the narrower. In one more it ended in another electronic state, and was 55% higher. A barrier that rests on an extended curve is rough. Searching 47 defects again, with three times the random moves, found a state that was over 0.1 eV lower at 5 of their 154 stable charges (3%), all in oxides.", "definitions": "Q is the mass-weighted distance along the straight line from the higher charge's minimum (x = 0) to the lower's (x = 1). A charge's relaxation energy is its energy at the other's structure above its own minimum. Its phonon energy is from the cell's curvature along Q about that minimum, and its Huang–Rhys factor counts the phonons in its relaxation. A barrier on the curves is the least classical energy at which the two states meet, with the carrier at its band's edge. Tunnelling or a crossing off the line can make a real activation energy far lower, and a repulsive centre's field adds to it. Marcus's is (released − λ)²/4λ, for the mean relaxation energy λ, where the two are within twofold. A capture is inverted if it releases more than the final charge's relaxation energy. Light's energies are vertical ones, between the level and that band's edge. They're given where they lie in the gap and both charges keep the carrier on the defect, and don't show that it glows. A width is at half height, for a Gaussian. It takes one vibration along the line for all those in the cell, and so is narrower than they would give wherever soft and stiff ones both take part. A cross-section is for direct capture by many phonons alone, into one final structure, and is the coefficient over √(3kT/m), with the density-of-states mass. It leaves out capture through excited or hydrogen-like states, other vibrations, Auger capture and light, so a real one can be far larger. The carrier is taken to be in its band, though many oxides trap holes by themselves. A host's atom between the sites, with an empty site beside it, has sometimes just swung aside by about 1 Å, with its bonds whole. A small v is a vacancy.", "notes_with_values_in_HSE06_unless_they_name_another_method": ["Some of these results are doubtful; see the notes after them."], "band_gap_eV": {"HSE06": 5.77, "DD-r²SCAN": 6.95, "HISS": 6.62, "r²SCAN": 4.99}, "level_above_valence_band_eV": {"HSE06": 1.97, "DD-r²SCAN": 2.38, "HISS": 2.38, "r²SCAN": 1.33}, "distance_between_the_minima_u½Å": {"HSE06": 2.66, "DD-r²SCAN": 2.68, "HISS": 2.7, "r²SCAN": 2.66}, "longest_move_of_an_atom_Å": {"HSE06": 0.2, "DD-r²SCAN": 0.2, "HISS": 0.2, "r²SCAN": 0.19}, "part_of_each_relaxation_energy_from_ions_beyond_the_cell_eV": 0.21, "states": [{"charge": 2, "net_spin_μB": 0, "structure_in_HSE06": "One Si lies between the sites, with 4 N at 1.66 to 1.83 Å and 1 Si at 2.45 Å. One Sb lies between the sites, with 4 Si at 2.48 to 2.93 Å and 6 N at 2.54 to 3.06 Å. A 4-fold site of Si is empty, 1.06 Å from the Si and 1.97 Å from the Sb. A 3-fold site of N is empty, 2.78 Å from the Si and 1.49 Å from the Sb. The two empty sites are 1.73 Å apart. Those two atoms are 2.87 Å apart.", "relaxation_energy_eV": {"HSE06": 1.27, "DD-r²SCAN": 1.32, "HISS": 1.37, "r²SCAN": 1.2}, "phonon_energy_meV": {"HSE06": 37, "DD-r²SCAN": 38, "HISS": 38, "r²SCAN": 36}, "Huang_Rhys_factor": {"HSE06": 30.0, "DD-r²SCAN": 31.0, "HISS": 32.0, "r²SCAN": 29.0}}, {"charge": 1, "net_spin_μB": 1, "structure_in_HSE06": "One Sb lies between the sites, with 4 Si at 2.41 to 2.97 Å and 5 N at 2.69 to 3.06 Å. A 3-fold site of N is empty, 1.30 Å from the Sb. Of the host's other atoms, these have drawn together: N–Si from 3.11 to 1.96 Å and Si–Si from 3.00 to 2.51 Å.", "relaxation_energy_eV": {"HSE06": 1.19, "DD-r²SCAN": 1.26, "HISS": 1.27, "r²SCAN": 1.19}, "phonon_energy_meV": {"HSE06": 35, "DD-r²SCAN": 36, "HISS": 36, "r²SCAN": 36}, "Huang_Rhys_factor": {"HSE06": 29.0, "DD-r²SCAN": 31.0, "HISS": 31.0, "r²SCAN": 29.0}}], "electron_capture": {"reaction": "Sb_N(+2) + e⁻ → Sb_N(+1)", "centre": "attractive", "energy_released_eV": {"HSE06": 3.8, "DD-r²SCAN": 4.57, "HISS": 4.25, "r²SCAN": 3.65}, "barrier_rests_on_an_extended_curve_in": "DD-r²SCAN and r²SCAN", "barrier_on_the_curves_eV": {"HSE06": "not found, as too few points count", "DD-r²SCAN": "over 2.5", "HISS": "not found, as too few points count"}, "Marcus's_barrier_eV": {"HSE06": 1.34, "DD-r²SCAN": 2.09, "HISS": 1.62, "r²SCAN": 1.26}, "emitted_light_eV": {"HSE06": 2.6, "DD-r²SCAN": 3.31, "HISS": 2.97, "r²SCAN": 2.46}, "its_width_at_0_K_eV": {"HSE06": 0.56, "DD-r²SCAN": 0.57, "HISS": 0.57, "r²SCAN": 0.55}, "absorbed_light_that_frees_the_carrier_eV": {"HSE06": 5.07, "DD-r²SCAN": 5.89, "HISS": 5.61, "r²SCAN": 4.86}, "doubts_on_the_cross_section": "An attractive centre often captures much faster through its hydrogen-like states.", "direct_multiphonon_cross_section_at_300_K_cm²": {"DD-r²SCAN": "under 1e-24", "r²SCAN": 2.3e-23}, "in_HSE06": {"coupling_eV_per_u½Å": 0.11, "coupling_taken_at": "Sb_N(+1)", "Sommerfeld_factor_at_300_K": 29.0}}, "hole_capture": {"reaction": "Sb_N(+1) + h⁺ → Sb_N(+2)", "centre": "repulsive", "energy_released_eV": {"HSE06": 1.97, "DD-r²SCAN": 2.38, "HISS": 2.38, "r²SCAN": 1.33}, "barrier_on_the_curves_eV": {"r²SCAN": 0.0}, "Marcus's_barrier_eV": {"HSE06": 0.11, "DD-r²SCAN": 0.23, "HISS": 0.21, "r²SCAN": 0.0}, "emitted_light_eV": {"HSE06": 0.7, "DD-r²SCAN": 1.06, "HISS": 1.01, "r²SCAN": 0.13}, "its_width_at_0_K_eV": {"DD-r²SCAN": 0.59, "HISS": 0.6}, "absorbed_light_that_frees_the_carrier_eV": {"HSE06": 3.16, "DD-r²SCAN": 3.64, "HISS": 3.65, "r²SCAN": 2.52}, "doubts_on_the_cross_section": "With the coupling at Sb_N(+1) instead, HSE06 gives 3.8e-23 cm².", "direct_multiphonon_cross_section_at_300_K_cm²": {"HSE06": 7.1e-20, "DD-r²SCAN": 3.8e-21, "HISS": 7.8e-21, "r²SCAN": 8.2e-19}, "its_range_among_the_hybrids_in_decades": 1.3, "in_HSE06": {"coupling_eV_per_u½Å": 0.018, "coupling_taken_at": "Sb_N(+2)", "Sommerfeld_factor_at_300_K": 0.00019, "coefficient_at_300_K_cm³_per_s": 8.2e-13, "cross_section_cm²": {"150 K": 3.2e-21, "450 K": 3.6e-19}, "its_activation_energy_near_300_K_eV": 0.11}}, "agreement_between_methods": {"the_level_lies": {"in the gap's lower half": "HSE06, DD-r²SCAN, HISS and r²SCAN"}, "the_lower_barrier_on_the_curves_is": {"the hole's": "DD-r²SCAN and r²SCAN"}, "the_electron's_capture_is": {"inverted": "HSE06, DD-r²SCAN, HISS and r²SCAN"}, "the_hole's_capture_is": {"inverted": "HSE06, DD-r²SCAN, HISS and r²SCAN"}, "range_of_λ_among_the_hybrids_as_percent_of_its_mean": 7}, "atoms_in_HSE06": {"orbital_that_takes_the_carrier": "By Löwdin's projections at x = 0.5 and one k-point, which can make like atoms differ, it has 45% on Sb1 (mostly p), 10% on N3 (mostly p), 10% on N2 (mostly p) and 7% on Si1 (mostly p), and 2% on the half of the atoms that is furthest from the defect.", "bonds_and_near_distances_that_change_most_Å_from_+2_to_+1": ["N3–Sb1 2.539 → 2.688", "N2–Sb1 2.558 → 2.691", "N4–Si1 1.829 → 1.959", "Si2–Sb1 2.482 → 2.414", "Si1–Si4 2.447 → 2.514", "Si3–Sb1 2.479 → 2.414"], "columns": "atom | place at x = 0, in Å from the defect's middle | move to x = 1, in Å | moments at x = 0 and 1, in μB | Bader charges likewise", "nearest_atoms": ["Si1 | -1.23 1.06 0.00 | 0.11 -0.10 0.00 | 0.00 0.12 | 3.16 2.99", "Sb1 | 0.32 -1.35 0.01 | 0.07 0.18 0.00 | 0.00 0.35 | 0.50 0.01", "N1 | -0.19 2.35 -0.01 | 0.00 0.00 0.00 | 0.00 0.02 | -2.40 -2.40", "N2 | -1.25 0.08 -1.43 | -0.13 0.07 -0.11 | 0.00 0.11 | -2.33 -2.35", "N3 | -1.24 0.07 1.42 | -0.14 0.08 0.12 | 0.00 0.11 | -2.33 -2.35", "N4 | -2.74 2.10 0.00 | 0.00 -0.03 0.00 | 0.00 0.00 | -2.42 -2.40", "Si4 | -1.48 3.49 -0.01 | -0.03 -0.05 0.00 | 0.00 0.01 | 3.17 3.17", "N5 | 2.42 -2.43 -1.47 | 0.04 -0.01 -0.04 | 0.00 0.05 | -2.36 -2.38"]}, "curves_in_HSE06": {"columns": "x | Q in u½Å | the cell's energy in eV above its own minimum, of Sb_N(+2) | of Sb_N(+1). Brackets mark a point that the curve leaves out, as one charge's electrons are changing their state there or before it, and a dash one that wasn't obtained.", "points": ["-1.44 | -3.82 | 2.608 | –", "-1.07 | -2.84 | 1.408 | (3.900)", "-0.71 | -1.89 | 0.608 | 2.737", "-0.35 | -0.94 | 0.147 | 1.759", "0.00 | 0.00 | 0.000 | 0.988", "0.25 | 0.67 | 0.071 | 0.567", "0.50 | 1.33 | 0.278 | 0.257", "0.75 | 2.00 | 0.612 | 0.066", "1.00 | 2.66 | 1.064 | 0.000", "1.37 | 3.64 | 1.909 | 0.146", "1.74 | 4.64 | 2.944 | 0.601", "2.13 | 5.68 | (4.079) | 1.383", "2.57 | 6.85 | – | 2.575"]}, "host_crystal": {"primitive_cell_Å": ["0.0000 0.0000 -2.9061", "3.8027 -6.5865 0.0000", "-7.6055 0.0000 0.0000"], "supercell_matrix": [[0, 2, 1], [0, 1, -1], [-4, -1, 0]], "nearest_image_Å": 13.2, "means_over_directions_in_r²SCAN": {"optical_permittivity": 4.02, "static_permittivity": 7.75, "mean_longitudinal_optical_phonon_meV": 130}, "masses_of_one_band_and_valley_in_HSE06": {"electron": {"density_of_states": 0.71, "harmonic_mean": 0.47}, "hole": {"density_of_states": 1.0, "harmonic_mean": 0.96}}}, "notes_on_the_results": {"notes_with_values_in_HSE06_unless_they_name_another_method": ["This Sb_N(+2) lies 0.05 eV above the lowest that was found at that charge, which lies on site 1 of N's 2 kinds (3 Si at a mean 1.73 Å in the crystal). The level between the two charges' lowest states, which needs a change of site, is at 2.02 eV from the valence band's edge.", "In Sb_N(+2), Sb has left its site.", "In Sb_N(+1), Sb has left its site.", "Sb_N(+1) is never the lowest charge (a negative U), by at least 0.11 eV: +2 and 0 are equal at 1.91 eV from the valence band's edge, though their lowest states and its own aren't all on one kind of site."]}, "run_times": ["HSE06 relaxation and search for lower electronic states in our DFT code (168 atoms): 21 s on one H100.", "HSE06 relaxation and search for lower electronic states in our DFT code, 2 runs (168 atoms): 17 to 19 s each on one H200.", "HSE06 in our DFT code: both charges' relaxations, the points of both curves, and the searches for lower electronic states (168 atoms): 113 s on one H200.", "HSE06 relaxation of the perfect supercell, and band edges in the primitive cell, in our DFT code (168 atoms): 27 s on one H200.", "HSE06 electron–phonon couplings with the band edges in our DFT code (168 atoms): 79 s on one H200.", "DD-r²SCAN in our DFT code: both charges' relaxations, the points of both curves, and the searches for lower electronic states (168 atoms): 179 s on one H200.", "DD-r²SCAN relaxation of the perfect supercell, and band edges in the primitive cell, in our DFT code (168 atoms): 17 s on one H200.", "HISS in our DFT code: both charges' relaxations, the points of both curves, and the searches for lower electronic states (168 atoms): 252 s on one H200.", "HISS relaxation of the perfect supercell, and band edges in the primitive cell, in our DFT code (168 atoms): 37 s on one H200.", "r²SCAN in our DFT code: both charges' relaxations, the points of both curves, and the searches for lower electronic states (168 atoms): 595 s on 32 vCPUs (AMD EPYC).", "r²SCAN relaxation of the perfect supercell, and band edges in the primitive cell, in our DFT code (168 atoms): 12 s on 32 vCPUs (AMD EPYC)."]}